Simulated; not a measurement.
{"formula": "NbFe4B2", "space_group": "Cmmm", "property": "electric field gradients and quadrupole couplings", "method": {"name": "r²SCAN", "program": "dft", "known_error": "In our tests on 74 crystals, none a known magnet or with a U, 83 quadrupole couplings lay typically 10% from the measured ones, but small ones can be far off, and in four salts with nearly degenerate d orbitals Fe's Mössbauer splittings were mostly 1.6 to 3 times too large."}, "notes": ["The gradients are for atoms at rest. Vzz is the tensor's principal value of largest size. A coupling is the size of eQVzz/h, for the isotope's tabulated quadrupole moment Q (Stone, IAEA, INDC(NDS)-0833, 2021). A site's number counts its element's sites in the structure's order.", "The gradients are those of the magnetic state, whose order, uneven filling of the orbitals or slight distortion can give a site a gradient or an asymmetry that the structure's symmetry forbids. Where it makes a site's atoms differ, the largest is given. An NQR line leaves out the hyperfine field of that order, which would split it.", "The remaining notes are on the crystal's structure and ground state.", "r²SCAN puts the magnetic metals Cr, Fe and Co too low in energy beside many of their compounds, so one that has been made can seem unstable, most of all where that element is among its competing phases.", "r²SCAN can give a metal moments that are too large, or that the real one lacks, and can choose the wrong order."], "caution": "Some of these results are doubtful; see the notes after them.", "structure": {"cell": {"a": 3.539, "b": 13.269, "c": 3.15}, "sites": [["Nb", "2a", 0, 0, 0], ["Fe", "4i", 0, 0.3255, 0], ["Fe", "4j", 0, 0.172, 0.5], ["B", "4j", 0, 0.435, 0.5]], "relaxed_in": "r²SCAN", "starting_structure": "a calculated one from the Alexandria database"}, "values": {"sites": {"Nb": {"Vzz_1e21_V_per_m2": 4.69, "asymmetry": 0.71, "isotope": "93Nb", "quadrupole_coupling_size_MHz": 36.3, "highest_NQR_line_MHz": 5.8}, "Fe1": {"Vzz_1e21_V_per_m2": -1.54, "asymmetry": 0.33}, "Fe2": {"Vzz_1e21_V_per_m2": -2.18, "asymmetry": 0.82}, "B": {"Vzz_1e21_V_per_m2": -0.5, "asymmetry": 0.01, "Vzz_axis": "along b (towards a neighbouring B)", "isotope": "11B", "quadrupole_coupling_size_MHz": 0.494, "highest_NQR_line_MHz": 0.247}}}, "ground_state": {"method": "r²SCAN", "program": "dft", "energy_above_hull_meV_per_atom": 74, "magnetic_order": "ferromagnetic"}, "notes_on_the_results": {"notes": ["By Löwdin's projections, B's p orbital along the axis of Vzz holds 0.97 electrons, and the two across it 0.93 each on average. These counts move charge from anions to cations, so they compare only between sites with like neighbours, and to about 0.03 electron. In our tests an imbalance of under 0.2 electron followed the gradient poorly.", "At Nb, Fe1 and Fe2, a coarser mesh of k-points may change the gradient by up to a quarter, or by 0.04 × 10²¹ V/m² where it is small.", "Where the asymmetry is near 1, Vzz's sign and axis say little."]}, "run_times": {"this_property": ["r²SCAN single point with electric field gradients, 2 runs (7 atoms, spin-polarised): 36 s (2,500 k-points) and 97 s (5,376 k-points) on 16 vCPUs.", "r²SCAN single point (7 atoms, 1,152 k-points, spin-polarised): 21 s on 16 vCPUs (AMD EPYC).", "Together these used 41 vCPU-minutes."]}}